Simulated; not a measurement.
{"film": "amorphous In–Ga–Zn oxide (In:Ga:Zn = 1:2:1)", "defect": "one added H", "series": "Added H atoms in amorphous In–Ga–Zn oxide (In:Ga:Zn = 1:2:1), from site to site", "method": "Plane-wave PAW DFT in our DFT code, at the one k-point (¼, ¼, ¼) and at the film's own fixed lattice. r²SCAN found the structures, with the middle of a smooth cutoff at 330 eV in the searches and then at 540 eV. HSE06, DD-PBE0 and HISS are single points at those structures, at 510 eV. DD-PBE0 has 1/ε∞ = 0.287 of exact exchange, by the film's calculated ε∞, and HISS is a double range-separated hybrid. An even number of electrons was relaxed without spin, and then tested for a lower magnetic state in r²SCAN, but in the hybrids only at saddles with a narrow gap. \"HSE06, relaxed\" is no single point, but has each structure converged again in HSE06. At each charge DFT relaxed starting structures about the site, and for a full shell that stayed there a learned potential proposed more. The lowest form at the site was taken, which needn't be the lowest in the cell. Where hops were searched, it then settled, step by step, into any lower minimum that it reaches with its electrons kept, either over less than 0.2 eV or, if that minimum is no hop away, by a way no higher than its lowest hop. Values are for the settled form unless they say otherwise. H was searched throughout one sphere, of radius 3.5 Å about an O, so its forms lie at different places. At +1 it's a hydroxyl. At −1 it was searched as H⁻ on metal, and separately as a hydroxyl beside two electrons that metals trap within 4.2 Å of the H, and a level takes the lower of those in each method unless it says otherwise. That second search mostly began by drawing two metals together as the O between them made way. It had no learned potential, hops or settling, so how fast its form arises is unknown, and charge 0 wasn't started from it. A hop moves an O or H by over 1.5 Å to another site, or changes what an H is bonded to. It keeps any trapped electrons at every minimum and saddle on its way, and in r²SCAN has a barrier back of at least 0.15 eV. Its barrier is r²SCAN's highest saddle over the start, with no zero-point energy or correction for images. Where it has several, those within 0.1 eV of that one were tested too, and some lower ones, as where its prefactor is large. Its rate adds the waiting time over any of them that lengthens the wait by a quarter or more in some method. An untested one may still be the slowest. A rate is along that one way, and counts no time in any minimum but the start. A hop's end may fall further. A single hop may be undone, so these aren't the activation energies of diffusion. Climbing-image nudged elastic bands (NEBs) ran towards the likeliest neighbouring minima. A saddle was sought at each hump, and any that converged was relaxed down both sides, until saddles, or NEBs with no hump, joined the two ends, or a few rounds had run. The lowest hops found are given, with each sort of end in turn. Rates are from harmonic transition-state theory with quantum modes and no thermal expansion, times Skodje and Truhlar's tunnelling factor for a parabolic barrier. A prefactor is one saddle's rate divided by exp(−barrier/kT), so it includes the zero-point energy, which the barrier leaves out. Every method's rate has r²SCAN's prefactor, in which any other mode within 15 cm⁻¹ of zero counts as 15. The modes are the whole cell's, at the lower cutoff. Structures and charges are r²SCAN's. In, Ga and Zn count as bonded to O within 2.65, 2.35 and 2.5 Å, and to H within 2.45, 2.2 and 2.25. A bond to O is broken or made if it passes that by 0.15 Å on both sides. Coordinates are in Å from the O, the vacant site, the H or the middle of two H.", "film's_making": "The film is modelled by 8 cubic, periodic and stoichiometric cells of 171 atoms, with no surface and no hydrogen of their own. A learned potential cooled each from a melt, at 10 K/ps from 1,900 to 700 K, at no pressure. r²SCAN relaxed the cells to zero pressure, though a cube keeps a shear stress of about 1 GPa, and aged them: it put a vacancy (neutral, and +2) or a proton at each O, or a hydride beside each metal atom, relaxed, undid that and relaxed again, and kept any form that was over 0.04 eV lower with no O–O or metal–metal bond. A wider search can still find lower ones. A sputtered or ALD film isn't made so, and its structure may differ.", "known_errors": "At 34 sites r²SCAN's search was repeated with twice the effort and another seed. Of their 50 lowest barriers, 37 stayed within 0.05 eV. The rest moved by a median of 24%, and three several-fold, mostly as the defect began in another form. At the full cutoff and with opposite finite differences, 12 hops' r²SCAN prefactors moved by 0.08 of a decade (root mean square; 20%), but the harmonic approximation itself wasn't tested. Converged again in cells eight times as large, in r²SCAN at the lower cutoff, 61 barriers moved by 0.10 eV (root mean square; 12% of their mean), and most where the defect rearranges the film widely. Nine more had saddles whose filled level lay over r²SCAN's conduction edge or within 0.3 eV of it, and at least four of those ionised. Even with their electrons kept at the defect, the nine fell by 25% on average (17% in HSE06 at those structures), and two by over 75%. At the same structures, 31 r²SCAN barriers differed in VASP by 0.05 eV (root mean square; 6%). Against the RPA at the same structures, 36 barriers of defects with H were on average 12% lower in r²SCAN, and 7 to 8% in HSE06 and DD-PBE0, while HISS's scattered by 12%. For 24 of bare vacancies, the root mean square difference was 5% in HSE06 and DD-PBE0, 10% in r²SCAN and 14% in HISS. ", "lab_check": "We found no measurement of single hops in a film, or of H⁻'s, so only H⁺'s long-range diffusion was tested. For H⁺ in crystalline In₂O₃, HSE06's diffusivity at 450 °C was 6 times the measured one, within our bar of 30 times, but its activation energy was 44% (0.21 eV) too high, which misses our bar of 25%. In amorphous InGaZnO₄, HSE06's diffusivity (a geometric mean of eight cells) was off from four measured ones by a factor of 12 (from the logarithms' root mean square), within the bar of 30, being about 12 times too low at 100 °C and 19 times too high at 400. Its activation energy was 54% (0.44 eV) over the slope through those four, which misses the bar of 25%, and the other methods' were 46 to 68% over. The search was widened after the first comparison, in which HSE06 had a factor of 14 and 61%. The four are from one study, by way of a later paper's figure, of films rich in H whose ratio we took to be 1:1:1, and don't lie on one line: deuterium's slope up to 200 °C is 0.89 eV, and H's from 300 °C is 1.29. In crystalline ZnO, where we set no bar as measured slopes disagree, HSE06's diffusivity at 300 °C was about 85 times two measured ones, which traps may lower. Models of films' anneals and transistors' drift that were built on like calculations have missed their tests against measurements.", "cell": {"atoms": "In18 Ga36 Zn18 O99", "side_Å": 12.81, "film's_density_g/cm³": 5.66}, "site": "cell 7, site 89, an O that was chosen at random, apart from its cell's others", "charges": [{"charge": "+1", "start": {"hydrogen_is": "a hydroxyl", "hydrogen": [{"nearest_O_Å": 0.971, "next_O_Å": 2.4, "between_those_O_Å": 3.25, "nearest_O's_metals": "In at 2.17 Å (5 O), In at 2.26 Å (6 O), Zn at 2.26 Å (5 O)", "Bader_charge_e": 0.58}]}, "search": "16 relaxations at neighbouring places, 28 NEBs and 27 saddles", "hops": [{"hop": "the proton moves to another O", "saddles_on_the_way": 2, "at_the_highest": "H turns on its O", "H_moves_Å": [3.86], "film's_change": {"furthest_move": "O by 0.27 Å"}, "saddle": {"its_unstable_mode_moves_most": "H", "hydrogen": [{"nearest_O_Å": 0.971, "next_O_Å": 2.08, "between_those_O_Å": 2.81, "nearest_O's_metals": "In at 2.16 Å (6 O), Zn at 2.20 Å (5 O), In at 2.52 Å (6 O)", "Bader_charge_e": 0.55}], "atoms_within_3.5_Å_of_the_moving_H_xyz": "H 0.00 0.00 0.00; O -0.60 -0.40 0.65; O 2.06 0.23 0.00; O -0.24 2.02 -0.69; In 0.73 1.68 1.15; In -1.31 -1.52 -1.05; O 0.67 -1.82 -1.69; Ga 2.34 -1.15 -1.34; Zn -1.96 0.35 2.21; O -1.95 0.04 -2.39; Zn 2.65 -0.48 1.70; O -0.66 1.90 2.66; Ga 0.57 2.66 -2.20", "imaginary_wavenumber_cm⁻¹": 527}, "end": {"hydrogen_is": "a hydroxyl", "hydrogen": [{"nearest_O_Å": 1.013, "next_O_Å": 1.62, "between_those_O_Å": 2.63, "nearest_O's_metals": "Ga at 1.91 Å (4 O), Zn at 2.04 Å (4 O), In at 2.34 Å (6 O)", "Bader_charge_e": 0.63}]}, "end_over_the_start_eV": {"r²SCAN": 0.22, "HSE06": 0.21, "DD-PBE0": 0.22, "HISS": 0.24, "HSE06, relaxed": 0.21}, "barrier_eV": {"r²SCAN": 0.81, "HSE06": 0.79, "DD-PBE0": 0.78, "HISS": 0.78, "HSE06, relaxed": 0.79}, "barrier's_range_across_methods": {"eV": 0.03, "percent_of_their_mean": 4}, "zero-point_change_eV": 0.0, "rates": {"100 °C": {"prefactor_THz": 12.0, "log10_of_the_rate_per_second": {"r²SCAN": 2.2, "HSE06": 2.4, "DD-PBE0": 2.5, "HISS": 2.6, "HSE06, relaxed": 2.4}, "range_in_decades": 0.4, "H's_rate_over_D's": 1.4}, "250 °C": {"prefactor_THz": 13.0, "log10_of_the_rate_per_second": {"r²SCAN": 5.3, "HSE06": 5.5, "DD-PBE0": 5.6, "HISS": 5.6, "HSE06, relaxed": 5.5}, "range_in_decades": 0.3, "H's_rate_over_D's": 1.4}, "400 °C": {"prefactor_THz": 13.0, "log10_of_the_rate_per_second": {"r²SCAN": 7.1, "HSE06": 7.2, "DD-PBE0": 7.3, "HISS": 7.3, "HSE06, relaxed": 7.2}, "range_in_decades": 0.2, "H's_rate_over_D's": 1.4}}}, {"hop": "the proton moves to another O", "saddles_on_the_way": 1, "H_moves_Å": [1.75], "film's_change": {"furthest_move": "In by 0.26 Å"}, "saddle": {"its_unstable_mode_moves_most": "H", "hydrogen": [{"nearest_O_Å": 1.225, "next_O_Å": 1.26, "between_those_O_Å": 2.47, "nearest_O's_metals": "In at 2.12 Å (5 O), Zn at 2.13 Å (5 O), In at 2.27 Å (6 O)", "Bader_charge_e": 0.61}], "atoms_within_3.5_Å_of_the_moving_H_xyz": "H 0.00 0.00 0.00; O -0.11 1.10 -0.52; O -0.16 -1.13 0.52; In -1.38 -0.39 2.10; In -0.65 0.48 -2.48; Zn -1.59 -2.03 -0.43; Zn -1.65 2.05 0.59; O -2.81 0.48 0.82; O 2.74 -0.38 1.19; O -1.07 -1.75 -2.31; Zn 0.60 -2.57 -1.94; In 1.05 3.06 -0.61; Zn 3.09 1.14 -0.01; O -1.27 1.69 2.66; Zn 1.79 -1.04 2.74; O -2.76 0.61 -1.99", "imaginary_wavenumber_cm⁻¹": 1049}, "end": {"hydrogen_is": "a hydroxyl", "hydrogen": [{"nearest_O_Å": 0.976, "next_O_Å": 2.04, "between_those_O_Å": 2.89, "nearest_O's_metals": "Ga at 1.96 Å (5 O), Zn at 2.13 Å (5 O), In at 2.39 Å (5 O)", "Bader_charge_e": 0.61}]}, "end_over_the_start_eV": {"r²SCAN": 0.39, "HSE06": 0.41, "DD-PBE0": 0.42, "HISS": 0.48, "HSE06, relaxed": 0.4}, "barrier_eV": {"r²SCAN": 0.88, "HSE06": 0.92, "DD-PBE0": 0.96, "HISS": 1.06, "HSE06, relaxed": 0.91}, "barrier's_range_across_methods": {"eV": 0.17, "percent_of_their_mean": 18}, "zero-point_change_eV": -0.15, "rates": {"100 °C": {"prefactor_THz": 3700.0, "log10_of_the_rate_per_second": {"r²SCAN": 3.7, "HSE06": 3.1, "DD-PBE0": 2.6, "HISS": 1.3, "HSE06, relaxed": 3.2}, "range_in_decades": 2.4, "H's_rate_over_D's": 5.8}, "250 °C": {"prefactor_THz": 810.0, "log10_of_the_rate_per_second": {"r²SCAN": 6.4, "HSE06": 6.0, "DD-PBE0": 5.6, "HISS": 4.7, "HSE06, relaxed": 6.1}, "range_in_decades": 1.7, "H's_rate_over_D's": 3.3}, "400 °C": {"prefactor_THz": 380.0, "log10_of_the_rate_per_second": {"r²SCAN": 8.0, "HSE06": 7.7, "DD-PBE0": 7.4, "HISS": 6.7, "HSE06, relaxed": 7.7}, "range_in_decades": 1.3, "H's_rate_over_D's": 2.6}}}, {"hop": "the proton moves to another O", "saddles_on_the_way": 1, "H_moves_Å": [2.64], "film's_change": {"furthest_move": "Ga by 0.79 Å", "move_over_0.5_Å": "1 Ga", "bonds_broken": "1 Ga–O", "bonds_made": "1 Ga–O"}, "saddle": {"its_unstable_mode_moves_most": "H", "hydrogen": [{"nearest_O_Å": 1.103, "next_O_Å": 1.39, "between_those_O_Å": 2.47, "nearest_O's_metals": "Zn at 1.96 Å (4 O), Ga at 1.99 Å (4 O), Zn at 2.09 Å (4 O), In at 2.61 Å (6 O)", "Bader_charge_e": 0.6}], "atoms_within_3.5_Å_of_the_moving_H_xyz": "H 0.00 0.00 0.00; O 1.05 0.21 -0.27; O -1.22 -0.04 0.66; In -0.47 1.95 0.94; Zn 1.62 -0.25 1.55; Ga 1.41 -1.08 -1.74; O -0.34 -1.57 -1.93; In -2.13 -0.93 -0.99; O -1.35 2.28 -0.95; Zn 2.15 1.59 -1.38; O 1.15 1.44 2.41; O 1.88 0.34 -2.83", "imaginary_wavenumber_cm⁻¹": 324}, "end": {"hydrogen_is": "a hydroxyl", "hydrogen": [{"nearest_O_Å": 0.974, "next_O_Å": 2.0, "between_those_O_Å": 2.91, "nearest_O's_metals": "Zn at 1.97 Å (4 O), Zn at 1.98 Å (4 O), In at 2.29 Å (6 O)", "Bader_charge_e": 0.59}]}, "end_over_the_start_eV": {"r²SCAN": 0.85, "HSE06": 0.83, "DD-PBE0": 0.82, "HISS": 0.81, "HSE06, relaxed": 0.82}, "barrier_eV": {"r²SCAN": 1.05, "HSE06": 1.01, "DD-PBE0": 1.02, "HISS": 1.07, "HSE06, relaxed": 1.0}, "barrier's_range_across_methods": {"eV": 0.07, "percent_of_their_mean": 7}, "zero-point_change_eV": -0.08, "rates": {"100 °C": {"prefactor_THz": 100.0, "log10_of_the_rate_per_second": {"r²SCAN": -0.1, "HSE06": 0.4, "DD-PBE0": 0.2, "HISS": -0.5, "HSE06, relaxed": 0.5}, "range_in_decades": 1.0, "H's_rate_over_D's": 2.4}, "250 °C": {"prefactor_THz": 49.0, "log10_of_the_rate_per_second": {"r²SCAN": 3.6, "HSE06": 3.9, "DD-PBE0": 3.8, "HISS": 3.4, "HSE06, relaxed": 4.1}, "range_in_decades": 0.7, "H's_rate_over_D's": 1.9}, "400 °C": {"prefactor_THz": 32.0, "log10_of_the_rate_per_second": {"r²SCAN": 5.7, "HSE06": 5.9, "DD-PBE0": 5.8, "HISS": 5.5, "HSE06, relaxed": 6.0}, "range_in_decades": 0.5, "H's_rate_over_D's": 1.7}}}]}, {"charge": "−1", "start": {"hydrogen_is": "H on metal", "hydrogen": [{"nearest_O_Å": 2.468, "its_metals": "Zn at 1.69 Å (4 O), Ga at 1.88 Å (4 O)", "Bader_charge_e": -0.48}]}, "search": "22 relaxations at neighbouring places, 18 NEBs and 18 saddles", "ionising": "It can give electrons to the conduction band, as it becomes a hydroxyl. In r²SCAN the lowest such way found has its top 1.27 eV over the start. That is only an upper bound, and has no rate, since the band lies well over its true edge at this k-point.", "hops": [{"hop": "H moves among the metals", "saddles_on_the_way": 1, "at_the_highest": "a rearrangement on the way", "H_moves_Å": [3.32], "film's_change": {"furthest_move": "Zn by 0.85 Å", "move_over_0.5_Å": "2 Zn and 2 O", "bonds_broken": "3 Zn–O", "bonds_made": "2 Zn–O"}, "saddle": {"its_unstable_mode_moves_most": "Zn", "hydrogen": [{"nearest_O_Å": 2.19, "its_metals": "Zn at 1.68 Å (3 O), Zn at 1.91 Å (5 O), In at 2.28 Å (5 O)", "Bader_charge_e": -0.4}], "atoms_within_3.5_Å_of_the_moving_H_xyz": "H 0.00 0.00 0.00; Zn -1.31 -1.06 0.03; Zn 0.86 -1.09 -1.31; O 0.55 -0.53 2.05; O -1.00 -0.71 -1.90; In -0.49 1.54 -1.60; O 0.01 2.55 0.13; O 2.51 -1.47 -0.38; In -1.04 0.65 2.70; O 1.29 0.85 -2.59; O -1.28 -2.58 1.31; O -2.54 1.50 1.53; O -3.21 -0.92 -0.09; O -2.62 1.74 -1.23; Ga 0.66 -2.33 2.37; O 0.15 -3.35 -0.86", "imaginary_wavenumber_cm⁻¹": 35}, "end": {"hydrogen_is": "H on metal", "hydrogen": [{"nearest_O_Å": 2.354, "its_metals": "Zn at 1.60 Å (3 O), In at 1.95 Å (5 O)", "Bader_charge_e": -0.41}]}, "end_over_the_start_eV": {"r²SCAN": 0.53, "HSE06": 0.51, "DD-PBE0": 0.52, "HISS": 0.5, "HSE06, relaxed": 0.51}, "barrier_eV": {"r²SCAN": 0.8, "HSE06": 0.74, "DD-PBE0": 0.75, "HISS": 0.74}, "barrier's_range_across_methods": {"eV": 0.05, "percent_of_their_mean": 7}, "zero-point_change_eV": 0.0, "rates": {"100 °C": {"prefactor_THz": 2.8, "log10_of_the_rate_per_second": {"r²SCAN": 1.7, "HSE06": 2.4, "DD-PBE0": 2.4, "HISS": 2.4}, "range_in_decades": 0.7, "H's_rate_over_D's": 1.0}, "250 °C": {"prefactor_THz": 3.0, "log10_of_the_rate_per_second": {"r²SCAN": 4.8, "HSE06": 5.3, "DD-PBE0": 5.3, "HISS": 5.3}, "range_in_decades": 0.5, "H's_rate_over_D's": 1.0}, "400 °C": {"prefactor_THz": 3.1, "log10_of_the_rate_per_second": {"r²SCAN": 6.5, "HSE06": 6.9, "DD-PBE0": 6.9, "HISS": 6.9}, "range_in_decades": 0.4, "H's_rate_over_D's": 1.0}}, "notes": ["At the saddle, a run in relaxed HSE06 failed."]}, {"hop": "H moves among the metals", "saddles_on_the_way": 2, "H_moves_Å": [3.21], "film's_change": {"furthest_move": "Zn by 1.05 Å", "move_over_0.5_Å": "2 Zn and 1 O", "bonds_broken": "2 Zn–O", "bonds_made": "1 Zn–O"}, "saddle": {"its_unstable_mode_moves_most": "H", "hydrogen": [{"nearest_O_Å": 2.251, "its_metals": "Zn at 1.59 Å (4 O)", "Bader_charge_e": -0.37}], "atoms_within_3.5_Å_of_the_moving_H_xyz": "H 0.00 0.00 0.00; Zn 1.55 0.37 0.01; O -1.83 0.91 -0.95; In -0.29 2.33 -0.75; O 1.64 -1.23 1.37; O 1.27 1.27 -1.88; O 1.40 2.22 0.89; O -1.31 -2.51 0.60; In -2.40 -1.15 1.85; In -2.03 -0.25 -2.59; Zn -3.02 1.34 0.46; Ga 1.92 -2.80 0.39; Ga 1.45 -0.14 -3.13; Zn 0.63 -1.97 2.79", "imaginary_wavenumber_cm⁻¹": 143}, "end": {"hydrogen_is": "H on metal", "hydrogen": [{"nearest_O_Å": 2.465, "its_metals": "Zn at 1.71 Å (4 O), In at 1.91 Å (5 O)", "Bader_charge_e": -0.4}]}, "end_over_the_start_eV": {"r²SCAN": 0.45, "HSE06": 0.43, "DD-PBE0": 0.43, "HISS": 0.41, "HSE06, relaxed": 0.42}, "barrier_eV": {"r²SCAN": 1.02, "HSE06": 1.06, "DD-PBE0": 1.06, "HISS": 1.02, "HSE06, relaxed": 1.06}, "barrier's_range_across_methods": {"eV": 0.05, "percent_of_their_mean": 5}, "zero-point_change_eV": 0.0, "rates": {"100 °C": {"prefactor_THz": 9.6, "log10_of_the_rate_per_second": {"HSE06": -1.4, "DD-PBE0": -1.4, "HISS": -0.8, "HSE06, relaxed": -1.3}, "range_in_decades": 0.6, "H's_rate_over_D's": 1.2}, "250 °C": {"prefactor_THz": 11.0, "log10_of_the_rate_per_second": {"HSE06": 2.8, "DD-PBE0": 2.8, "HISS": 3.2, "HSE06, relaxed": 2.8}, "range_in_decades": 0.4, "H's_rate_over_D's": 1.2}, "400 °C": {"prefactor_THz": 12.0, "log10_of_the_rate_per_second": {"HSE06": 5.1, "DD-PBE0": 5.1, "HISS": 5.4, "HSE06, relaxed": 5.1}, "range_in_decades": 0.3, "H's_rate_over_D's": 1.2}}, "notes": ["At the saddle, in r²SCAN, the highest filled level lies over the conduction edge or within 0.3 eV of it, so in a larger cell the band may take its electrons."]}]}], "note_on_the_runs": "A run of rough relaxations has up to four, with the time of all and the steps of the longest.", "run_times": ["rough r²SCAN relaxations of a search, in our DFT code, 10 runs (172 atoms): 135 to 512 s each on 8 vCPUs (AMD EPYC, Intel Xeon).", "rough r²SCAN bands, with their saddles and descents, in our DFT code, 46 runs (172 atoms): 106 to 2,916 s each on 8 vCPUs (AMD EPYC).", "r²SCAN saddle search and single point, in our DFT code, 6 runs (172 atoms): 242 to 690 s each on 8 vCPUs (AMD EPYC, Intel Xeon).", "single points in HSE06, DD-PBE0, HISS, with the search for lower states, in our DFT code, 10 runs (172 atoms): 42 to 99 s each on one H200.", "HSE06 saddle search and single point, in our DFT code, 4 runs (172 atoms): 26 to 35 s each on one H200.", "r²SCAN relaxation and single point, in our DFT code, 5 runs (172 atoms): 183 to 281 s each on 8 vCPUs (AMD EPYC, Intel Xeon).", "HSE06 relaxation and single point, in our DFT code, 5 runs (172 atoms): 21 to 27 s each on one H200.", "the whole cell's rough r²SCAN force constants, by finite differences, in our DFT code, 7 runs (172 atoms): 173 to 235 s each on one H200."]}